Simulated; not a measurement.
{"formula": "Mg2Au8Zn", "space_group": "Immm", "property": "relaxed structure and formation energy", "method": {"name": "r²SCAN", "program": "dft", "known_error": "On alloys and other crystals with few anions or none in our tests, it missed measured formation enthalpies by 0.05 eV per atom and volumes by 1.5% on average. Its competing phases and elements may have used any of our builds. Put on one zero, their energies agreed within 0.13 meV per atom in nine of ten, but about one magnetic run in fifty ended in another state."}, "notes": ["A learned potential took the relaxation's first steps, and DFT finished it. No distortion of lower symmetry was looked for, except any that an order of spins or orbitals brings, so the crystal may be unstable against one.", "The values with spin–orbit coupling rest on a further run, with no atom moved. All the others leave it out.", "The hull is built from a list of measured and predicted phases of these elements, in the same method. Most of those were relaxed by a learned potential and then loosely by DFT, which in a few left the potential's cell as it was.", "In our tests the cohesive energies of 22 transition metals missed by 0.4 eV per atom on average, and a compound carries its elements' errors in proportion.", "The states at the Fermi level are averaged over about 0.1 eV.", "A label such as Au1 counts that element's sites, in the structure's order.", "The formation energy is relative to hcp Mg, fcc Au and hcp Zn.", "Our list of phases has no other structure of this formula, so none was compared."], "values": {"formation_energy_eV_per_atom": -0.314, "energy_above_hull_meV_per_atom": 31, "cohesive_energy_eV_per_atom": 3.25, "band_gap_eV": 0.0, "states_at_fermi_level_per_eV_per_atom": 0.23, "unenhanced_sommerfeld_coefficient_mJ_per_K2_per_mol_of_atoms": 0.55, "density_g_per_cm3": 14.55, "volume_Å3_per_atom": 17.53, "magnetic_order": "none", "formation_energy_with_spin_orbit_eV_per_atom": -0.316, "band_gap_with_spin_orbit_eV": 0.0, "states_at_fermi_level_with_spin_orbit_per_eV_per_atom": 0.24, "dimensions_of_bonding": 3, "is_polar": false, "nearest_neighbours_Å": {"Au–Zn": 2.53, "Mg–Au": 2.78, "Au–Au": 2.82}, "neighbours": {"Mg": "12 Au at 2.78 to 3.15 Å [anticuboctahedron]", "Au1": "2 Zn at 2.83 Å, 7 Au at 2.93 Å and 2 Mg at 2.97 Å", "Au2": "8 Au (2 at 2.86, 4 at 2.92 and 2 at 2.93 Å), 4 Mg (2 at 2.87 and 2 at 3.15 Å) and 2 Zn at 3.31 Å", "Au3": "1 Zn at 2.53 Å, 3 Mg (2 at 2.78 and 1 at 2.90 Å) and 6 Au at 2.82 to 2.93 Å", "Zn": "12 Au (4 at 2.53, 4 at 2.83 and 4 at 3.31 Å) [distorted cuboctahedron]"}, "lowest_mixture_of_other_formulas": [{"formula": "Mg3Au10", "space_group": "P6_3/m", "share_of_atoms": 0.394, "formation_energy_eV_per_atom": -0.382, "structure_is_by_analogy": true}, {"formula": "MgAu3", "space_group": "Cmcm", "share_of_atoms": 0.364, "formation_energy_eV_per_atom": -0.408, "structure_is_from": "the Materials Project"}, {"formula": "Au5Zn3", "space_group": "Ibam", "share_of_atoms": 0.242, "formation_energy_eV_per_atom": -0.192, "structure_is_from": "the Materials Project"}], "energy_above_that_mixture_meV_per_atom": 31}, "structure": {"cell": {"a": 4.55, "b": 6.298, "c": 13.462}, "sites": [["Mg", "4i", 0, 0, 0.1916], ["Au", "4g", 0, 0.2329, 0], ["Au", "4j", 0.5, 0, 0.3217], ["Au", "8l", 0, 0.2764, 0.3634], ["Zn", "2c", 0.5, 0.5, 0]], "relaxed_in": "r²SCAN", "before_relaxation": {"source": "a calculated one from the Alexandria database", "space_group": "Immm", "cell": {"a": 4.623, "b": 6.278, "c": 13.746}, "sites": [["Mg", "4i", 0, 0, 0.1897], ["Au", "4g", 0, 0.2362, 0], ["Au", "4j", 0.5, 0, 0.3212], ["Au", "8l", 0, 0.2742, 0.3622], ["Zn", "2c", 0.5, 0.5, 0]]}}, "notes_on_the_results": {"notes": ["No lower state came from starting with parallel spins."]}, "run_times": {"relaxation_and_ground_state": ["The learned potential PET-MAD, first guess at the structure, which DFT may not use (11 atoms): 11 s on 4 vCPUs (AMD EPYC).", "r²SCAN single point, 5 runs (11 atoms): from 11 s (160 k-points, light settings) to 30 s (480 k-points) on 4 vCPUs, summing to 95 s.", "r²SCAN relaxation, 2 runs (11 atoms): 14 s (192 k-points, 7 steps) and 18 s (480 k-points, 6 steps) on 16 vCPUs (AMD EPYC).", "r²SCAN single point with band energies (11 atoms, 240 k-points, bands at 220 k-points): 12 s on 16 vCPUs (AMD EPYC).", "r²SCAN single point with density of states (11 atoms, 135 k-points, 1,080-point k-mesh for the density of states): 14 s on 16 vCPUs (AMD EPYC).", "r²SCAN+SOC single point with density of states (11 atoms, 135 k-points, 1,080-point k-mesh for the density of states): 37 s on 16 vCPUs (AMD EPYC).", "Together these used 32 vCPU-minutes."]}}